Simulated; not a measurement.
{"formula": "GeS2", "space_group": "P4_2/nmc", "property": "surface energy and band edges", "of": {"face": "(0 0 1)", "termination": "S, with Ge at 1.41 Å beneath it as cut"}, "method": {"name": "r²SCAN+rVV10 on a slab, with HSE06 for the band edges that are marked so", "program": "dft", "known_error": "In our tests on ten faces, ionisation energies were on average 0.4 eV off in HSE06 and 0.8 in r²SCAN, and up to 1.1 and 1.7 too low (MgO), and seven faces' affinities 0.3 and 0.4 eV off on average, and up to 0.9 and 1.2; the surface energy is untested."}, "notes": ["Layers, chains or molecules can stay where the learned potential left them, with forces under the limit, so the outer atoms' moves are unsure.", "The cut breaks no bond between nearest neighbours.", "The slab is bare and stoichiometric. A learned potential (PET-OMat) chose its cut and starting positions, from which r²SCAN+rVV10 relaxed it, with its middle held. A reconstruction may have been missed.", "The remaining notes are on the crystal's structure and ground state.", "A real form can lie above another if it is made at high pressure or temperature. DFT can also misrank two forms, as r²SCAN puts rutile above anatase, and hcp Co above bcc.", "The gap in r²SCAN+rVV10 is typically 20 to 30% too narrow, by our tests."], "caution": "The crystal's structure or ground state is in some doubt; see the notes after the results.", "structure": {"origin_choice": 2, "cell": {"a": 3.476, "c": 11.006}, "sites": [["Ge", "2a", 0.75, 0.25, 0.75], ["S", "4d", 0.25, 0.25, 0.1221]], "relaxed_in": "r²SCAN+rVV10", "starting_structure": "a calculated one from the Materials Project", "slab": {"atoms": 12, "thickness_A": 22.0, "surface_cell": {"a": 3.48, "b": 3.48, "gamma": 90.0}}}, "values": {"surface_energy_J_per_m2": 0.16, "cleavage_energy_meV_per_A2": 19.4, "ionisation_energy_eV": 5.96, "electron_affinity_eV": 4.45, "ionisation_energy_hse06_eV": 6.41, "electron_affinity_hse06_eV": 4.15, "gap_at_face_eV": 1.51, "tensile_surface_stress_averaged_over_directions_N_per_m": 0.1, "outer_atoms_move_out_from_slab_middle_A": {"S": 0.0}}, "ground_state": {"method": "r²SCAN+rVV10", "program": "dft", "energy_above_hull_meV_per_atom": 26, "magnetic_order": "none"}, "notes_on_the_results": {"notes": ["The remaining notes are on the crystal's structure and ground state.", "The crystal lies 26 meV per atom above another structure of this formula, a measured one (COD 1528803) in space group I-42d, whose strongest bonds, judged by their lengths, form a three-dimensional network."]}, "run_times": {"this_property": ["The learned potential PET-OMat, first guess at the structure, which DFT may not use (6 atoms): 15 s on 4 vCPUs (AMD EPYC).", "The learned potential PET-OMat, screening and relaxations of candidate slabs (at most 128 atoms, 13 faces): 5.7 min on 16 vCPUs (AMD EPYC).", "r²SCAN+rVV10 relaxation in a fixed cell, 2 runs (25 k-points, cell with vacuum): 8 s (6 atoms, 3 steps) and 12 s (12 atoms, 2 steps) on 4 vCPUs (AMD EPYC).", "r²SCAN+rVV10 single point, 4 runs: from 6 s (6 atoms, 108 k-points) to 13 s (12 atoms, 36 k-points, cell with vacuum) on 4 vCPUs (AMD EPYC), summing to 34 s.", "r²SCAN+rVV10 single point with band energies (12 atoms, 36 k-points, bands at 49 k-points, cell with vacuum): 10 s on 16 vCPUs (AMD EPYC).", "r²SCAN+rVV10 single point with band energies, 2 runs (6 atoms, bands at 1 k-point): 6 s (98 k-points) and 6 s (50 k-points) on 4 vCPUs (AMD EPYC).", "HSE06 single point with band energies (6 atoms, 98 k-points, bands at 4 k-points): 15 s on 16 vCPUs (AMD EPYC).", "HSE06 single point (6 atoms, 16 k-points, cell with vacuum): 17 s on 16 vCPUs (AMD EPYC).", "Together these used 1.8 vCPU-hours."]}}